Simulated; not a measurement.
{"property": "capture of carriers at a defect's level", "host": "α-quartz SiO₂", "formula": "SiO2", "space_group": "P3_221", "defect": "N on a site of O next to S on a site of O", "symbol": "N_O–S_O", "level": "(+3/+2)", "series": ["Capture at the levels of N_O–S_O in α-quartz SiO₂", "Capture at the (+3/+2) level of N_O in α-quartz SiO₂, alone and with a neighbouring defect", "Capture at the (+3/+2) level of S_O in α-quartz SiO₂, alone and with a neighbouring defect"], "method": "Every value is calculated by DFT, and not measured, in our plane-wave PAW DFT code. Each is under its method's name: the screened hybrid HSE06; DD-r²SCAN, which is r²SCAN with a share of 1/ε∞ = 0.417 of unscreened exact exchange; the middle-range hybrid HISS; or plain r²SCAN, whose gap is too narrow. The cell has 144 sites, on r²SCAN's lattice, with one mean-value k-point and smooth cutoffs centred on 510 eV (HSE06 and HISS) and 540 eV (DD-r²SCAN and r²SCAN). Each charge's start came from a search of many sites, shapes and spins in r²SCAN and HSE06, on an earlier build. HSE06 relaxed those starts. To find two states that a downhill path joins, one charge's structure is then given the other charge and relaxed. Each method relaxed both states at those spins, and followed each along the line through the minima, with closed shells kept unpolarised. Lower electronic states were searched for at both minima's structures, and not at the other points. The points take a looser SCF tolerance than the default, which moved a test's energy by under 0.2 meV. Where the carrier leaves its orbital on the defect, the difference of the two curves is extended as a straight line. Levels have Kumagai and Oba's correction (Phys. Rev. B 89, 195205), and count from that method's own band edges. The ions beyond the cell are added, as a second vibration that a point charge displaces, to the relaxation energies, Huang–Rhys factors, light, barriers and cross-sections. Cross-sections follow Alkauskas, Yan and Van de Walle (Phys. Rev. B 90, 075202), on each method's anharmonic curves. All take HSE06's electron–phonon coupling with the bands within 26 meV of the edge, uncorrected for the cell's charge, and a point charge's Sommerfeld factor at HSE06's harmonic mean mass. That analysis is by our own code. There is no spin–orbit coupling, dispersion term, vibrational entropy or narrowing of the gap by vibrations.", "lab_check": {"result": "This kind missed most of the marks that were set before it was compared with measurements. Only its levels passed. The figures are HSE06's, mostly for Si, Ge and GaN, and no gate oxide or silicon nitride was checked.", "levels": "Passed in HSE06 and DD-r²SCAN, and missed in the other two. 55 of 57 were found, and missed by 0.13 eV on average (10% of the gap), and by up to 0.67. DD-r²SCAN's missed by 0.13, HISS's by 0.18 and r²SCAN's by 0.28. Differences within a host missed by 0.14 eV, which is 90% of their mean size, though those over 0.2 eV had the right sign in 93% of pairs. The only three in oxides (Ga₂O₃ and ZnO) were all about 0.4 eV too shallow (34 to 71% of their depth). HSE06's gaps of GaN and AlN are 8% too narrow, and the other hybrids' 5 to 16% too wide. Oxides' gaps may be further off.", "relaxation_energies": "Missed. 20 were too large by 0.17 eV on average (53% of the measured mean), as an offset and not a factor, and the other hybrids' were larger still. In GaN about 0.07 eV of that comes from how the measured ones are defined. Changes within a host were good to 28%, and those over 0.1 eV had the right sign in 96% of pairs. Ten phonon energies were 37% too low, largely as they leave out the ions beyond the cell.", "light": "Missed. All 16 energies were too low, by 0.45 eV on average (17%; DD-r²SCAN's missed by 12% and HISS's by 11%) and by up to 1.3 in ZnO, though changes over 0.2 eV within a host all had the right sign. Ten widths in GaN were within 11% on average, but their order was unreliable.", "cross_sections": "Missed badly. 30 of 44 got a value. The 16 that release under three times their relaxation energy were off by a median factor of 10, and by up to 10⁵. The other 14 were off by a median factor of about 6,000, and by up to 10¹⁰ or more, nearly all too low, as were all 7 at attractive centres.", "barriers": "Missed. The cross-sections' own had a value for only 11, which missed by 0.02 eV on average, or as much as their size. Of the 16 classical barriers on the curves, 8 were under 0.1 eV, and the rest were 0.12 to 2.3 eV. So a high barrier or a small cross-section here doesn't show that the real capture is slow."}, "known_error": "A random sample, of 69 levels of 25 defects, was repeated in HSE06 in a cell about twice as large, at one k-point. In gaps over 2 eV the levels moved by 0.3% of the gap on average, the relaxation energies by 1.5% of their mean and the barriers by 5% of theirs. In narrower gaps those were 1.3%, 7% and 27%, the last mostly in a few cases. Cross-sections typically moved under twofold, but at worst by over 10⁵ (in Ge). By the later, fuller set of those repeats, about one in nine distances between the minima, and one in seven Huang–Rhys factors, moved by 10% or more. Searching 26 crossings in all coordinates changed their barriers by about 20% of their mean, and lowered 5 by over 0.1 eV. In a small cell, VASP's HSE06 repeated 172 sums of the two relaxation energies to 0.3% of their mean in the wider gaps, and to 0.5% in the narrower. In one more it ended in another electronic state, and was 55% higher. A barrier that rests on an extended curve is rough. Searching 61 defects again, with three times the random moves, found a lower state at 7 of their 183 stable charges (4%).", "definitions": "Q is the mass-weighted distance along the straight line from the higher charge's minimum (x = 0) to the lower's (x = 1). A charge's relaxation energy is its energy at the other's structure above its own minimum. Its phonon energy is from the cell's curvature along Q about that minimum, and its Huang–Rhys factor counts the phonons in its relaxation. A barrier on the curves is the least classical energy at which the two states meet, with the carrier at its band's edge. Tunnelling or a crossing off the line can make a real activation energy far lower, and a repulsive centre's field adds to it. Marcus's is (released − λ)²/4λ, for the mean relaxation energy λ, where the two are within twofold. A capture is inverted if it releases more than the final charge's relaxation energy. Light's energies are vertical ones, between the level and that band's edge. They're given where they lie in the gap and both charges keep the carrier on the defect, and don't show that it glows. A width is at half height, for a Gaussian. It takes one vibration along the line for all those in the cell, and so is narrower than they would give wherever soft and stiff ones both take part. A cross-section is for direct capture by many phonons alone, into one final structure, and is the coefficient over √(3kT/m), with the density-of-states mass. It leaves out capture through excited or hydrogen-like states, other vibrations, Auger capture and light, so a real one can be far larger. The carrier is taken to be in its band, though many oxides trap holes by themselves. A host's atom between the sites, with an empty site beside it, has sometimes just swung aside by about 1 Å, with its bonds whole. A small v is a vacancy.", "notes_with_values_in_HSE06_unless_they_name_another_method": ["Some of these results are doubtful; see the notes after them."], "band_gap_eV": {"HSE06": 7.82, "DD-r²SCAN": 10.58, "HISS": 8.97, "r²SCAN": 6.61}, "level_above_valence_band_eV": {"HSE06": 0.17, "DD-r²SCAN": 1.93, "HISS": 0.86, "r²SCAN": -0.61}, "distance_between_the_minima_u½Å": {"HSE06": 8.06, "DD-r²SCAN": 8.44, "HISS": 8.48, "r²SCAN": 7.95}, "longest_move_of_an_atom_Å": {"HSE06": 0.78, "DD-r²SCAN": 0.76, "HISS": 0.78, "r²SCAN": 0.77}, "part_of_each_relaxation_energy_from_ions_beyond_the_cell_eV": 0.33, "states": [{"charge": 3, "net_spin_μB": 2, "structure_in_HSE06": "One Si lies between the sites, with 3 O at 1.57 to 1.74 Å and 1 N at 1.78 Å. One N lies 0.31 Å from a 2-fold site of O, with 1 S at 1.58 Å and 2 Si at 1.78 to 1.80 Å. One S lies between the sites, with 1 N at 1.58 Å, 7 O at 2.65 to 3.22 Å and 2 Si at 2.84 to 2.89 Å. A 4-fold site of Si is empty, 1.52 Å from the Si, 1.62 Å from the N and 1.70 Å from the S. A 2-fold site of O is empty, 3.13 Å from the Si, 2.77 Å from the N and 1.77 Å from the S. The two empty sites are 1.62 Å apart.", "relaxation_is_a_rough_one_from_an_extended_curve_in": "HSE06 and r²SCAN", "relaxation_energy_eV": {"HSE06": 1.88, "DD-r²SCAN": 2.24, "HISS": 2.16, "r²SCAN": 1.64}, "phonon_energy_meV": {"HSE06": 18, "DD-r²SCAN": 18, "HISS": 18, "r²SCAN": 17}, "Huang_Rhys_factor": {"HSE06": 90.0, "DD-r²SCAN": 110.0, "HISS": 110.0, "r²SCAN": 78.0}}, {"charge": 2, "net_spin_μB": 1, "structure_in_HSE06": "One Si lies between the sites, with 3 O at 1.57 to 1.78 Å and 1 N at 1.76 Å. One N lies 0.32 Å from a 2-fold site of O, with 1 S at 1.66 Å and 2 Si at 1.76 to 1.81 Å. One S lies between the sites, with 1 N at 1.66 Å, 3 Si at 2.41 to 2.93 Å and 4 O at 2.87 to 3.09 Å. A 4-fold site of Si is empty, 1.39 Å from the Si, 1.36 Å from the N and 1.69 Å from the S. A 2-fold site of O is empty, 2.99 Å from the Si, 2.45 Å from the N and 1.29 Å from the S. The two empty sites are 1.62 Å apart.", "relaxation_energy_eV": {"HSE06": 1.77, "DD-r²SCAN": 1.68, "HISS": 1.74, "r²SCAN": 1.74}, "phonon_energy_meV": {"HSE06": 24, "DD-r²SCAN": 22, "HISS": 23, "r²SCAN": 24}, "Huang_Rhys_factor": {"HSE06": 62.0, "DD-r²SCAN": 63.0, "HISS": 63.0, "r²SCAN": 62.0}}], "electron_capture": {"reaction": "N_O–S_O(+3) + e⁻ → N_O–S_O(+2)", "centre": "attractive", "energy_released_eV": {"HSE06": 7.66, "DD-r²SCAN": 8.65, "HISS": 8.12, "r²SCAN": 7.21}, "barrier_on_the_curves_eV": {"HSE06": "not found, as the level stops moving", "DD-r²SCAN": "not found, as the level stops moving", "HISS": "not found, as the level stops moving", "r²SCAN": "not found, as the level stops moving"}, "Marcus's_barrier_eV": {"HSE06": "over 2.5", "DD-r²SCAN": "over 2.5", "HISS": "over 2.5", "r²SCAN": "over 2.5"}, "emitted_light_eV": {"HSE06": 5.88, "DD-r²SCAN": 6.97, "HISS": 6.38, "r²SCAN": 5.47}, "its_width_at_0_K_eV": {"HSE06": 0.51, "DD-r²SCAN": 0.51, "HISS": 0.51, "r²SCAN": 0.51}, "no_cross_section": "The curves give none."}, "hole_capture": {"reaction": "N_O–S_O(+2) + h⁺ → N_O–S_O(+3)", "centre": "repulsive", "energy_released_eV": {"HSE06": 0.17, "DD-r²SCAN": 1.93, "HISS": 0.86, "r²SCAN": -0.61}, "barrier_on_the_curves_eV": {"DD-r²SCAN": 0.02}, "Marcus's_barrier_eV": {"HSE06": 0.38, "DD-r²SCAN": 0.0, "HISS": 0.15, "r²SCAN": 0.78}, "absorbed_light_that_frees_the_carrier_eV": {"HSE06": 1.94, "DD-r²SCAN": 3.61, "HISS": 2.59, "r²SCAN": 1.14}, "doubts_on_the_cross_section": "The coupling along the line is very weak, as it is where symmetry forbids it, so other vibrations, or a band just past the edge, may carry the capture. A point charge overstates the repulsion of so heavy or weakly screened a carrier.", "direct_multiphonon_cross_section_at_300_K_cm²": {"HSE06": "under 1e-24", "DD-r²SCAN": "under 1e-24", "HISS": "under 1e-24", "r²SCAN": "under 1e-24"}, "in_HSE06": {"coupling_eV_per_u½Å": 0.0012, "coupling_taken_at": "N_O–S_O(+3)", "Sommerfeld_factor_at_300_K": 9.7e-17}}, "agreement_between_methods": {"the_level_lies": {"in the gap's lower half": "HSE06, DD-r²SCAN and HISS", "outside the gap": "r²SCAN"}, "the_electron's_capture_is": {"inverted": "HSE06, DD-r²SCAN, HISS and r²SCAN"}, "the_hole's_capture_is": {"not inverted": "HSE06, DD-r²SCAN, HISS and r²SCAN"}, "range_of_λ_among_the_hybrids_as_percent_of_its_mean": 7}, "atoms_in_HSE06": {"orbital_that_takes_the_carrier": "By Löwdin's projections at x = 0.43 and one k-point, which can make like atoms differ, it has 72% on S1 (mostly p) and 6% on N1 (mostly p), and 1% on the half of the atoms that is furthest from the defect.", "bonds_and_near_distances_that_change_most_Å_from_+3_to_+2": ["Si3–S1 3.419 → 2.405", "N1–S1 1.584 → 1.657", "O3–Si1 1.744 → 1.783", "Si3–O6 1.535 → 1.573", "O5–Si4 1.670 → 1.635", "Si3–O4 1.566 → 1.598"], "columns": "atom | place at x = 0, in Å from the defect's middle | move to x = 1, in Å | moments at x = 0 and 1, in μB | Bader charges likewise", "nearest_atoms": ["Si1 | -1.48 -0.52 0.65 | 0.03 0.11 -0.10 | 0.06 0.02 | 3.30 3.29", "N1 | 0.27 -0.70 0.92 | 0.03 0.15 -0.26 | 0.37 0.24 | -1.92 -1.88", "S1 | 1.18 0.34 0.14 | 0.02 -0.26 -0.72 | 1.29 0.59 | 1.09 0.38", "O1 | -1.78 -1.12 -0.77 | -0.08 0.07 -0.06 | 0.01 0.01 | -1.66 -1.67", "O2 | -1.72 1.04 0.77 | -0.07 0.09 -0.07 | 0.01 0.00 | -1.66 -1.66", "O3 | -2.25 -1.48 1.88 | 0.00 0.12 -0.06 | 0.00 0.00 | -1.69 -1.70", "Si2 | 1.08 -2.14 1.63 | 0.01 0.19 -0.14 | 0.05 0.02 | 3.32 3.31", "Si3 | 1.16 2.70 -2.33 | -0.18 -0.61 0.46 | 0.01 0.02 | 3.27 3.20", "O4 | 2.47 1.92 -2.69 | -0.12 -0.18 0.07 | 0.00 0.00 | -1.65 -1.66", "O5 | 1.05 3.28 -0.89 | 0.02 -0.07 0.12 | 0.01 0.01 | -1.65 -1.66", "O6 | -0.07 2.63 -3.24 | -0.14 -0.33 0.36 | 0.00 0.00 | -1.66 -1.67", "O7 | 3.60 -1.03 -0.81 | 0.23 -0.12 -0.01 | 0.03 0.00 | -1.66 -1.68", "Si4 | 2.04 4.43 -0.19 | 0.02 -0.05 -0.01 | 0.00 0.00 | 3.35 3.35"]}, "curves_in_HSE06": {"columns": "x | Q in u½Å | the cell's energy in eV above its own minimum, of N_O–S_O(+3) | of N_O–S_O(+2). Brackets mark a point that the curve leaves out, as one charge's electrons are changing their state there or before it, and a dash one that wasn't obtained.", "points": ["-0.85 | -6.88 | 2.617 | 4.974", "-0.65 | -5.26 | 1.424 | 3.643", "-0.45 | -3.65 | 0.632 | 2.680", "-0.25 | -2.05 | 0.181 | 2.009", "0.00 | 0.00 | 0.000 | 1.441", "0.14 | 1.15 | 0.046 | 1.197", "0.29 | 2.30 | 0.170 | 0.968", "0.43 | 3.46 | 0.354 | 0.735", "0.57 | 4.61 | 0.584 | 0.496", "0.71 | 5.76 | 0.853 | 0.265", "0.86 | 6.91 | 1.160 | 0.079", "1.00 | 8.06 | (1.453) | 0.000", "1.20 | 9.67 | (1.778) | 0.220", "1.32 | 10.64 | – | 0.630", "1.46 | 11.75 | – | 1.424", "1.59 | 12.86 | – | 2.615"]}, "host_crystal": {"primitive_cell_Å": ["4.9192 0.0000 0.0000", "-2.4596 4.2602 0.0000", "0.0000 0.0000 5.4160"], "supercell_matrix": [[-2, 1, 0], [-2, -3, 0], [2, 1, 2]], "nearest_image_Å": 13, "means_over_directions_in_r²SCAN": {"optical_permittivity": 2.4, "static_permittivity": 4.5, "mean_longitudinal_optical_phonon_meV": 124}, "masses_of_one_band_and_valley_in_HSE06": {"electron": {"density_of_states": 0.49, "harmonic_mean": 0.49}, "hole": {"density_of_states": 4.2, "harmonic_mean": 3.0}}}, "notes_on_the_results": {"notes_with_values_in_HSE06_unless_they_name_another_method": ["In N_O–S_O(+3), S has left its site.", "The search for starts, in HSE06 or r²SCAN, met a state a little under its own lowest N_O–S_O(+3), at this charge or another, in which the host had rearranged further or another defect had formed. That state wasn't taken as a start.", "In the search for starts N_O–S_O(+3) had another spin within 0.1 eV, so its spin is undecided.", "In N_O–S_O(+2), S has left its site.", "The search for starts, in HSE06 or r²SCAN, met a state well under its own lowest N_O–S_O(+2), at this charge or another, in which the host had rearranged further or another defect had formed. That state wasn't taken as a start.", "In HSE06, DD-r²SCAN, HISS and r²SCAN the charge correction of N_O–S_O(+3) is large or fits poorly, so the level is less sure.", "In HSE06, DD-r²SCAN, HISS and r²SCAN the level stops moving along the line before it reaches the conduction band. An excited state, which an extended curve may follow, or other motions could still take it there, so this doesn't show that electrons are captured slowly.", "In HSE06, DD-r²SCAN, HISS and r²SCAN an atom moves by over 0.6 Å, so one straight vibration describes the change only roughly.", "In r²SCAN the level lies outside the gap, so one of the two charges would give up its carrier to a band.", "A level that involves a strongly relaxed state can depend on the cell. "]}, "run_times": ["HSE06 relaxation and search for lower electronic states in our DFT code, 3 runs (144 atoms): 22 to 43 s each on one H100.", "HSE06 in our DFT code: both charges' relaxations, the points of both curves, and the searches for lower electronic states (144 atoms): 187 s on one H100.", "HSE06 relaxation of the perfect supercell, and band edges in the primitive cell, in our DFT code (144 atoms): 15 s on one H200.", "HSE06 electron–phonon couplings with the band edges in our DFT code (144 atoms): 78 s on one H100.", "DD-r²SCAN in our DFT code: both charges' relaxations, the points of both curves, and the searches for lower electronic states (144 atoms): 296 s on one H100.", "DD-r²SCAN relaxation of the perfect supercell, and band edges in the primitive cell, in our DFT code (144 atoms): 14 s on one H200.", "HISS in our DFT code: both charges' relaxations, the points of both curves, and the searches for lower electronic states (144 atoms): 344 s on one H100.", "HISS relaxation of the perfect supercell, and band edges in the primitive cell, in our DFT code (144 atoms): 24 s on one H200.", "r²SCAN in our DFT code: both charges' relaxations, the points of both curves, and the searches for lower electronic states (144 atoms): 882 s on 32 vCPUs (Intel Xeon 6975P-C).", "r²SCAN relaxation of the perfect supercell, and band edges in the primitive cell, in our DFT code (144 atoms): 10 s on 32 vCPUs (AMD EPYC)."]}